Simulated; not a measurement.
{"fragment": "O3", "formula": "O3", "covered_by": "acac*, 3 in the cell, or 1.9 a nm²", "abbreviations": {"acac": "acetylacetonate, C5H7O2"}, "face": "Ir(111)", "about": "Part of a network of reactions for the thermal atomic layer deposition of Ir on itself. The slab was cut from the crystal at rev-vdW-DF2's lattice (a = 3.859 Å), and is 11.1 Å thick, with its lowest 67% of atoms held. In rev-vdW-DF2's tests of this slab with Cl, CO and an adatom, a finer k-mesh than the energies' moved an energy of adsorption by up to 0.02 eV (1.0%), a wider cell (where the site was the same) by 0.05 eV (2.3%), and more held layers by 0.06 eV (2.9%), where the percentages are of those energies' mean size.", "method": "Plane-wave PAW DFT in our DFT code. rev-vdW-DF2 made the structures and vibrations, from starts that learned potentials proposed, and r²SCAN+rVV10, optB88-vdW and RPBE are single points on those structures. optB88-vdW is close kin to rev-vdW-DF2, so their agreement shows little. RPBE has no dispersion, so it binds large fragments too weakly, to the slab and to each other. A star marks what is adsorbed. Energies are electronic, with no zero-point energy unless they say so. PET-MAD ran with D3 dispersion. The slab is Ir150, with its lowest 100 atoms held, in a cell of 1.61 nm² by 30 Å, with a dipole correction. Its k-mesh is 2×2 shifted for structures and 3×3 shifted for energies, which are extrapolated from a Gaussian smearing of 0.2 eV. Each energy had a search for lower electronic states. rev-vdW-DF2's also tested for a magnet, and the other methods have spin only where it found one. In a bond or a structure the slab's atoms are marked (s) and the layer's (l), and z is from the slab's highest atom under the layer alone. Atoms count as bonded within 1.22 times the sum of their covalent radii plus 0.1 Å, and hollows of different stacking aren't told apart. Wavenumbers are with the slab held still, so by the reduced mass the stretch of a bond to one of its atoms is too low, by up to about half where that atom is much the lighter. The layer is held still too, so the stretch of a heavy atom's bond to one of its light atoms can be several times too low. The layer's copies are spectators, and whatever the equation names is added to them. Every structure has that same count, which stay whole on the slab but are arranged anew, and its energy is taken against the layer alone, as its own search arranged it, which needn't be the lowest way. What is added can squeeze the spectators into the rest of a small cell, which can cost more than on a wide face at this coverage. Only a metal atom that is added, bare or in a complex, may bond to spectators, and not if one of its ligands is their like. Any other bond to one counts as another species, and so as another step. Whether such a layer would form, or last at a process's temperature, isn't tested here.", "the_layer_alone_in_rev-vdW-DF2": {"copies_by_their_bonds": {"C to 1 Ir (×2); O to 1 Ir (×2)": 3}}, "known_errors": ["Against 9 binding energies of H, O and small molecules on Ru, Rh and Ir, derived from measurements, the mean absolute error was 0.33 eV (29% of the mean size) in rev-vdW-DF2, 0.49 (43%) in r²SCAN+rVV10, 0.33 (29%) in optB88-vdW and 0.29 (25%) in RPBE. In rev-vdW-DF2, all of them were too strong. RPBE's error is mostly that of NH₃ and two alkanes, which it binds too weakly or not at all. In rev-vdW-DF2, 7 differences between them of over 0.2 eV (0.61 on average) were 25% off, and 100% had the right sign. So rev-vdW-DF2 missed our pass mark (0.2 eV and 25%, with differences under 50% off and 85% right in sign). Trends between faces are barely tested. No measured case had a halogen, a precursor or a large ligand, or was on Mo or a compound.", "That check is of clean faces. Among spectators only two values were checked, water's binding among O on Ru and CO's barrier to burning among O on Rh (with 0.44 of a layer, against the measured 0.5), and the mean absolute error was 0.18 eV (20% of the mean size) in rev-vdW-DF2, 0.33 (37%) in r²SCAN+rVV10, 0.18 (21%) in optB88-vdW and 0.27 (30%) in RPBE. These are too few for a pass.", "A lower arrangement may exist. A fragment that is no step's reactant has seldom had such a start.", "Of 161 random states and tops on covered faces, a search twice as long from another seed found one lower by over 0.1 eV for 29 (18%), by 1.12 eV at most, and only a higher one for 25. It found one for 1 of the 2 that had none.", "In 14 random cases with no spin in the narrower cells, VASP's r²SCAN+rVV10 gave the saddles' heights over their two ends within 0.008 eV of this program's on average (1.0% of their mean size), and 0.04 eV at worst."], "search": "The learned potential PET-MAD relaxed 56 starts, and then 32 changes to the lowest. The starts brought the free molecule down onto the layer or into a hole in it, or took its poses from the clean face, so a lower form may lie behind a barrier. Some were set aside, as it broke up (21 starts); it bonded to a spectator (1 start). Another learned potential relaxed the lowest again. DFT relaxed 4 of the proposed structures.", "reaction": "O3(g) → O3*", "its_energy_eV": {"covered": {"rev-vdW-DF2": -2.86, "r²SCAN+rVV10": -3.25, "optB88-vdW": -2.98, "RPBE": -1.89, "range": "1.36 eV, 50% of their mean size (0.39 eV without RPBE)", "signs": "agree"}}, "entrance": "PET-MAD pressed the molecule through the layer onto the slab and lifted it off in several ways, and DFT relaxed only the highest point of the lowest one or two, with the height of its centre held and springs that keep its bonds from stretching far, which can raise it. A point whose layer then moved by over 0.8 Å is passed over, so the easiest way in may be lower. It lay 4.2 Å from the slab, and at -0.64 eV against the free molecule in rev-vdW-DF2. So no clear barrier over the gas was seen, but the potential may hide one further in. The layer moved by up to 0.5 Å in that relaxation, so a point further in may lie higher.", "in_rev-vdW-DF2": {"bonded": "O to 1 Ir (×2)", "bonds_to_the_slab_Å": {"O1–Ir(s)": [1.99], "O3–Ir(s)": [2.0]}, "own_bonds_Å": {"O1–O2": 1.45, "O2–O3": 1.46}, "bader_charge_e": -0.89, "bader_charges_e": {"O1": -0.4, "O2": -0.07, "O3": -0.42}, "work_function_eV": {"the_layer_alone": 4.07, "with_it": 4.25}, "wavenumbers_cm-1": "72i 83 167 212 312 431 507 552 716", "to_the_nearest_spectators_Å": ["O3–H(l) 2.37", "O1–O(l) 2.94", "O3–H(l) 3.63"], "structure_Å": "O1 0.00 0.00 1.92; O2 -0.11 -1.42 2.21; O3 1.18 -2.04 1.94; Ir(s) 0.06 0.30 -0.04; Ir(s) 1.48 -2.14 -0.04; H(l) 3.27 -2.06 3.06; O(l) 1.23 2.67 2.02; H(l) 2.11 -5.05 3.74"}, "notes": ["So that value says nothing of the layer's effect, and isn't given."], "doubts": ["Some of these results are doubtful; see the notes after them."], "notes_on_the_results": {"doubts": ["In rev-vdW-DF2 3 of 4 starts of O3* didn't stay as they were. The lowest of those became O2* + O*, 1.01 eV below the given state, which may be short-lived.", "On PET-MAD 22 of 56 starts of O3* broke up, so it may split where it reaches the slab, as most of those starts put it in a ready hole in the layer. Its state is only the lowest that stayed whole."]}, "run_times": ["a search for a fragment's layers with the learned potential PET-MAD (276 atoms): 7,503 s on 16 vCPUs (AMD EPYC).", "anneals by molecular dynamics, and relaxations with a learned potential, and not DFT (192 atoms): 112 s on one shared H100.", "relaxations with a learned potential, and not DFT, 2 runs (192 to 195 atoms): 2 to 3 s each on one shared H100.", "rev-vdW-DF2 relaxation of a slab in our DFT code, 9 runs (192 to 195 atoms): 455 to 1,344 s each on 16 vCPUs (AMD EPYC, Intel Xeon).", "a run of our DFT code that needed more memory, 4 runs (192 to 195 atoms): 279 to 540 s each on 16 vCPUs (AMD EPYC, Intel Xeon).", "rev-vdW-DF2 single point on a slab in our DFT code, with a search for lower electronic states, 4 runs (192 to 195 atoms): 755 to 3,288 s each on 32 vCPUs (AMD EPYC, Intel Xeon).", "a search for a fragment's poses with the learned potential PET-MAD (153 atoms): 1,527 s on 16 vCPUs (Intel Xeon).", "a search for a fragment's poses among spectators with the learned potential PET-MAD (195 atoms): 1,964 s on 16 vCPUs (AMD EPYC).", "r²SCAN+rVV10 single point on a slab in our DFT code, with a search for lower electronic states, 3 runs (192 to 195 atoms): 761 to 957 s each on 16 vCPUs (AMD EPYC, Intel Xeon).", "optB88-vdW single point on a slab in our DFT code, with a search for lower electronic states, 3 runs (192 to 195 atoms): 290 to 434 s each on 16 vCPUs (AMD EPYC).", "RPBE single point on a slab in our DFT code, with a search for lower electronic states, 3 runs (192 to 195 atoms): 187 to 283 s each on 16 vCPUs (AMD EPYC).", "rev-vdW-DF2 single point on a slab in our DFT code, with a search for lower electronic states, 2 runs (192 atoms): 154 to 160 s each on 16 vCPUs (AMD EPYC).", "rev-vdW-DF2 force constants of an adsorbate by finite differences in our DFT code (195 atoms): 1,439 s on 16 vCPUs (AMD EPYC).", "rev-vdW-DF2 relaxation with a molecule's height held in our DFT code, with the learned potential PET-MAD choosing the steps, 2 runs (195 atoms): 686 to 775 s each on 16 vCPUs (AMD EPYC).", "r²SCAN+rVV10 single point on a slab in our DFT code, with a search for lower electronic states (195 atoms): 1,907 s on 32 vCPUs (Intel Xeon).", "optB88-vdW single point on a slab in our DFT code, with a search for lower electronic states (195 atoms): 958 s on 32 vCPUs (AMD EPYC).", "RPBE single point on a slab in our DFT code, with a search for lower electronic states (195 atoms): 706 s on 32 vCPUs (AMD EPYC)."]}